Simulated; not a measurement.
{"formula": "Rb4UNp3S8", "space_group": "R-3m", "property": "Bader charges", "method": {"name": "r²SCAN+rVV10, with Bader's analysis of the density", "program": "our DFT code", "known_error": "In our tests on over 100 crystals, our DFT code's and VASP's mean charges of an element differed by 0.01 e in the median, and by about 0.3 e at most, in perchlorates, where our DFT code's match a calculation with all the electrons."}, "notes": ["A Bader charge is not an oxidation state: in a salt it's usually smaller, and in an alloy it also counts how the atoms share the space.", "Our own script averages the atoms' charges, and gives any maximum of the density on a bond between two like atoms of a non-metal or metalloid to those atoms.", "Electrons between the atoms, as in an electride, count as an atom's unless the density has a maximum there.", "The values leave out spin–orbit coupling.", "The remaining notes are on the crystal's structure and ground state.", "A partly filled 5f shell has several states in r²SCAN, and a calculation can end in one that is up to 0.1 eV per atom above the lowest, with another gap and another ranking of the magnetic orders.", "The ground state's moments on uranium and neptunium are the spins alone, without the orbital moments that spin–orbit coupling brings. The real moments on uranium and neptunium, and their order, may be quite different, or they may vanish.", "r²SCAN puts the filled 5f levels of uranium and neptunium too high and the empty ones too low, which can close a gap.", "r²SCAN+rVV10 can give a metal moments that are too large, or that the real one lacks, and can choose the wrong order."], "caution": "The crystal's structure or ground state is in some doubt; see the notes after the results.", "values": {"mean_charges_e": {"Rb": 0.79, "U": 1.96, "Np": 1.86, "S": -1.34}, "mean_basin_volumes_Å3": {"Rb": 27.7, "U": 21.6, "Np": 21.5, "S": 32.4}}, "structure": {"cell": {"a": 8.314, "c": 22.866}, "sites": [["Rb", "3a", 0, 0, 0], ["Rb", "9e", 0.5, 0, 0], ["U", "3b", 0, 0, 0.5], ["Np", "9d", 0.5, 0, 0.5], ["S", "6c", 0, 0, 0.2327], ["S", "18h", 0.1658, 0.8342, 0.5659]], "relaxed_in": "r²SCAN+rVV10", "starting_structure": "a calculated one from the Alexandria database"}, "ground_state": {"method": "r²SCAN+rVV10", "program": "our DFT code", "energy_above_hull_meV_per_atom": 0, "magnetic_order": "antiferromagnetic"}, "notes_on_the_results": {"notes": ["The remaining notes are on the crystal's structure and ground state.", "The ground state's bands, in r²SCAN+rVV10, touch or overlap only slightly, and that functional can close a real gap."]}, "run_times": {"this_property": ["Our DFT code, r²SCAN+rVV10 single point with Bader charges (32 atoms, 256 k-points, spin-polarised): 54 min on 32 vCPUs (Intel Xeon)."]}}